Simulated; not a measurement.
{"formula": "AgMg2GaSe4", "space_group": "I-42m", "property": "Raman spectrum", "method": {"name": "harmonic modes at Γ, from force constants by displacements in r²SCAN+rVV10, and Born charges and Raman tensors by perturbation theory in r²SCAN, with Placzek's formula for a powder's areas at 532 nm and 300 K, off resonance", "program": "The DFT code, with our own scripts for the modes, their symmetries and their areas", "known_error": "In our tests on 40 insulators, half of 110 measured Raman lines were met within 1.4%, and nine in ten within 7%; the line of largest area was the one that is measured strongest in 8 of 10 crystals (whose spectra we took from memory), and no efficiency was set against a measured one."}, "notes": ["Strongest means of largest area. Widths aren't calculated, and a narrow line may stand taller.", "Only a few kinds of bond are examined in naming a mode's motion, so it may also stretch others.", "The remaining notes are on the crystal's structure and ground state.", "r²SCAN+rVV10 puts Cu's and Ag's filled d levels too high, so such a compound's gap is typically 0.6 to 1.1 eV too narrow, and can close."], "caution": "Some of these results are doubtful; see the notes after them.", "values": {"lines_allowed_by_symmetry": 14, "strongest_line_cm-1": 199, "strongest_line_percent_of_area": 32, "strongest_line_efficiency_1e-9_per_cm_per_sr": 630, "total_efficiency_1e-9_per_cm_per_sr": 2000, "lines": [{"frequency_cm-1": 44, "symmetry": "E", "area_percent_of_strongest": null, "kinetic_energy_and_motion": "Se 47%, Ag 42%"}, {"frequency_cm-1": 54, "symmetry": "B2", "area_percent_of_strongest": 26, "kinetic_energy_and_motion": "Ag 62%, Se 19%, Ga 17%"}, {"frequency_cm-1": 98, "symmetry": "B1", "area_percent_of_strongest": 2, "kinetic_energy_and_motion": "Se 67%, Mg 33%"}, {"frequency_cm-1": 103, "symmetry": "E", "area_percent_of_strongest": 28, "kinetic_energy_and_motion": "Se 56%, Ga 29%"}, {"frequency_cm-1": 142, "symmetry": "E", "area_percent_of_strongest": 16, "kinetic_energy_and_motion": "Se 60%, Ag 35%"}, {"frequency_cm-1": 149, "symmetry": "B2", "area_percent_of_strongest": 40, "kinetic_energy_and_motion": "Se 68%, Ag 18%"}, {"frequency_cm-1": 156, "symmetry": "A1", "area_percent_of_strongest": 87, "kinetic_energy_and_motion": "Se 100%"}, {"frequency_cm-1": 199, "symmetry": "A1", "area_percent_of_strongest": 100, "kinetic_energy_and_motion": "Se 100%"}, {"frequency_cm-1": 242, "symmetry": "E", "area_percent_of_strongest": 5, "kinetic_energy_and_motion": "Ga 56%, Se 43%; stretches Ga–Se"}, {"frequency_cm-1": 245, "symmetry": "B2", "area_percent_of_strongest": 5, "kinetic_energy_and_motion": "Ga 54%, Se 46%; stretches Ga–Se"}, {"frequency_cm-1": 274, "symmetry": "B1", "area_percent_of_strongest": "<1", "kinetic_energy_and_motion": "Mg 67%, Se 33%; stretches Mg–Se"}, {"frequency_cm-1": 285, "symmetry": "B2", "area_percent_of_strongest": "<1", "kinetic_energy_and_motion": "Mg 89%; stretches Mg–Se"}, {"frequency_cm-1": 287, "symmetry": "E", "area_percent_of_strongest": "<1", "kinetic_energy_and_motion": "Mg 82%, Se 17%; stretches Mg–Se"}, {"frequency_cm-1": 288, "symmetry": "E", "area_percent_of_strongest": "<1", "kinetic_energy_and_motion": "Mg 82%, Se 18%; stretches Mg–Se"}], "optical_modes_by_where_symmetry_allows_them": {"Raman": "2A1 + 2B1", "Raman and infrared": "4B2 + 6E", "neither Raman nor infrared": "A2"}, "mean_electronic_permittivity": 5.54}, "structure": {"cell": {"a": 5.987, "c": 11.27}, "sites": [["Ag", "2a", 0, 0, 0], ["Mg", "4d", 0, 0.5, 0.25], ["Ga", "2b", 0, 0, 0.5], ["Se", "8i", 0.2324, 0.2324, 0.3769]], "relaxed_in": "r²SCAN+rVV10", "starting_structure": "a calculated one, made by putting other elements into a structure from the Materials Project or the Crystallography Open Database and relaxing it with the learned potential PET-OMat"}, "ground_state": {"method": "r²SCAN+rVV10", "program": "dft", "energy_above_hull_meV_per_atom": 17, "magnetic_order": "none"}, "notes_on_the_results": {"notes": ["Its lines under 50 cm⁻¹ aren't counted among the strongest, in the shares or in the efficiencies. They lie close to the laser's own line, and their areas go nearly as the inverse square of an unsure frequency. As calculated, and in percent of the strongest line above 50 cm⁻¹, the area is 37 at 44 cm⁻¹.", "The line at 156 cm⁻¹ is 87% as strong as the strongest, so a small error could make them change places.", "In the vibration at 199 cm⁻¹, with the largest move of an atom taken as 0.1 Å, the first-order changes of length include +0.10 Å for Ga–Se (2.41 Å long), −0.04 Å for Mg–Se (2.56 Å long) and −0.02 Å for Ag–Se (2.66 Å long).", "With a least direct gap of only 1.99 eV in r²SCAN+rVV10, the Raman strengths are rough, and in our test a gap of 1.2 eV gave ZnO the wrong strongest line. They grow fast as a gap narrows, so any error in the gap shows in them, and a laser of 2.33 eV that is near the real gap, or above it, gives other strengths, by resonance.", "Polar modes are given at their transverse frequencies, with only the Raman area that is scattered within about 15 cm⁻¹ of those. Their longitudinal and oblique waves scatter at other frequencies, up to 324 cm⁻¹, and are left out of the lines, the total and the shares.", "A separate calculation of its harmonic spectrum, by frozen waves, found no imaginary mode at its own wavevectors."]}, "run_times": {"this_property": ["r²SCAN+rVV10 finite-difference Γ-point phonons with their ground state (8 atoms, 75 k-points): 70 s on 4 vCPUs (AMD EPYC 9R45).", "r²SCAN DFPT permittivity and Born charges with their ground state (8 atoms, 75 k-points, further k-points of its own for the field's response): 39 s on 4 vCPUs (AMD EPYC 9R45).", "r²SCAN DFPT Raman tensors and χ⁽²⁾ with their ground state (8 atoms, 4×4×4 k-mesh, 6×6×6 k-mesh for the density and further k-points of its own for the field's response): 5.9 min on 16 vCPUs (AMD EPYC).", "Together these used 1.7 vCPU-hours."]}}